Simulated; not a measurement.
{"formula": "VFe6Al5", "space_group": "P2/m", "property": "magnetic moments under pressure", "method": {"name": "r²SCAN, from cells of slightly less and more volume with the shape and atoms relaxed, at 0 K", "program": "dft", "known_error": "In our tests of r²SCAN on three strongly magnetic metals, the net moment's fall with pressure was within 12% of the measured one in two of them, but three times too small in YFe₂, and in 29 crystals whose d ln m/d ln V was 1 or more, another meta-GGA found no magnetic order in half, and typically differed by a factor of two in the rest."}, "notes": ["The remaining notes are on the crystal's structure and ground state.", "r²SCAN puts the magnetic metals Cr, Fe and Co too low in energy beside many of their compounds, so one that has been made can seem unstable, most of all where that element is among its competing phases.", "r²SCAN can give a metal moments that are too large, or that the real one lacks, and can choose the wrong order."], "caution": "The crystal's structure or ground state is in some doubt; see the notes after the results.", "values": {"log_moment_slope_with_log_volume": 3.32, "hydrostatic_bulk_modulus_GPa": 114}, "structure": {"cell": {"a": 4.068, "b": 5.836, "c": 6.385, "beta": 105.89}, "sites": [["V", "1a", 0, 0, 0], ["Fe", "2j", 0.5, 0.2453, 0], ["Fe", "4o", 0.1395, 0.2483, 0.3439], ["Al", "1b", 0, 0.5, 0], ["Al", "2m", 0.3648, 0, 0.6775], ["Al", "2n", 0.3633, 0.5, 0.6775]], "relaxed_in": "r²SCAN", "starting_structure": "a guess, made by putting other elements into a known structure and scaling its cell"}, "ground_state": {"method": "r²SCAN", "program": "dft", "energy_above_hull_meV_per_atom": 70, "magnetic_order": "antiferromagnetic"}, "notes_on_the_results": {"notes": ["With 2% less and more volume (steps of 0.02 in ln V), and the shape and atoms relaxed, in the same magnetic order, the pressure changes by +2.29 and −2.27 GPa, which is a bulk modulus of 114 GPa. Each 1% of volume changes a by 0.35%, b by 0.28% and c by 0.36%, and the angles too.", "The integral of the spin density's size, which is 1.03 μB per atom, changes by −7.29% when squeezed and by +6.00% when stretched, so d ln m/d ln V is 3.32.", "The remaining notes are on the crystal's structure and ground state.", "The crystal's relaxation began in space group Cmmm with 12 atoms in the primitive cell, and didn't keep that symmetry.", "Against the structure on which the magnetic orders were first compared, the lowest one's relaxation strains the crystal by up to 2.4% and shifts atoms by up to 0.13 Å."]}, "run_times": {"this_property": ["r²SCAN relaxation in a fixed cell, 9 runs (24 atoms, 288 k-points, spin-polarised): from 2.2 min to 4.3 min (both of those: 4 steps) on 16 vCPUs (Intel Xeon), summing to 28 min."]}}